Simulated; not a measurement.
{"formula": "Y4CoAg", "space_group": "C2/c", "property": "Bader charges", "method": {"name": "r²SCAN, with Bader's analysis of the density", "program": "our DFT code", "known_error": "In our tests on over 100 crystals, our DFT code's and VASP's mean charges of an element differed by 0.01 e in the median, and by about 0.3 e at most, in perchlorates, where our DFT code's match a calculation with all the electrons."}, "notes": ["Sites are numbered by element in the order of the structure's list, and are given only where an element's atoms differ by 0.05 e or more.", "A Bader charge is not an oxidation state: in a salt it's usually smaller, and in an alloy it also counts how the atoms share the space.", "Our own script averages the atoms' charges, and gives any maximum of the density on a bond between two like atoms of a non-metal or metalloid to those atoms.", "Electrons between the atoms, as in an electride, count as an atom's unless the density has a maximum there.", "The remaining notes are on the crystal's structure and ground state.", "r²SCAN puts the magnetic metals Cr, Fe and Co too low in energy beside many of their compounds, so one that has been made can seem unstable, most of all where that element is among its competing phases.", "r²SCAN can give a metal moments that are too large, or that the real one lacks, and can choose the wrong order."], "caution": "The crystal's structure or ground state is in some doubt; see the notes after the results.", "structure": {"cell": {"a": 8.448, "b": 12.363, "c": 6.206, "beta": 104.81}, "sites": [["Y", "8f", 0.1001, 0.1708, 0.0354], ["Y", "8f", 0.21, 0.4207, 0.4147], ["Co", "4e", 0, 0.0027, 0.25], ["Ag", "4e", 0, 0.6287, 0.25]], "relaxed_in": "r²SCAN", "starting_structure": "a calculated one from the Alexandria database"}, "values": {"mean_charges_e": {"Y": 1.16, "Co": -2.36, "Ag": -2.29}, "charges_of_unlike_sites_e": {"Y1": 1.05, "Y2": 1.28}, "mean_basin_volumes_Å3": {"Y": 21.7, "Co": 29.1, "Ag": 40.7}}, "ground_state": {"method": "r²SCAN", "program": "our DFT code", "energy_above_hull_meV_per_atom": 32, "magnetic_order": "antiferromagnetic"}, "notes_on_the_results": {"notes": ["The remaining notes are on the crystal's structure and ground state.", "Another structure of this formula, one from Alexandria in space group F-43m, lies 11 meV per atom below the crystal."]}, "run_times": {"this_property": ["Our DFT code, r²SCAN single point with Bader charges (24 atoms, 144 k-points, spin-polarised): 3.4 min on 16 vCPUs (Intel Xeon)."]}}